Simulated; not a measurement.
{"formula": "C30H37NO6", "space_group": "P1", "property": "spin–orbit splittings at the band edges", "method": {"name": "r²SCAN with spin–orbit coupling", "program": "dft", "known_error": "In our tests on 11 semiconductors with no atom heavier than tellurium, r²SCAN's split-off energies were typically 5% under the measured ones (in Carrier and Wei, arXiv:cond-mat/0403409), while its gaps are usually too narrow, and its spin splittings have had only one test against measurement (Sakano et al., arXiv:1205.3005)."}, "notes": ["The bands, and so the gap, were made self-consistent with spin–orbit coupling, with no atom moved.", "Coordinates of k are in the reciprocal axes of the conventional cell.", "The remaining notes are on the crystal's structure and ground state.", "In a crystal of molecules, the gap in r²SCAN+rVV10 was typically 35 to 45% narrower than by G₀W₀ in our tests."], "structure": {"cell": {"a": 8.192, "b": 8.656, "c": 10.362, "alpha": 78.39, "beta": 67.97, "gamma": 61.96}, "sites": [["C", "1a", 0, 0, 0], ["C", "1a", -0.0015, 0.4451, 0.8515], ["C", "1a", 0.0637, 0.7477, 0.2129], ["C", "1a", 0.0633, 0.3386, 0.5019], ["C", "1a", 0.0681, 0.4235, 0.6153], ["C", "1a", 0.1084, 0.5597, 0.8192], ["C", "1a", 0.125, 0.6442, 0.6689], ["C", "1a", 0.1336, 0.0531, 0.3479], ["C", "1a", 0.1724, 0.8462, 0.9756], ["C", "1a", 0.2061, 0.7205, 0.0821], ["C", "1a", 0.2102, 0.5035, 0.5641], ["C", "1a", 0.2535, 0.157, 0.2875], ["C", "1a", 0.2669, 0.2343, 0.4013], ["C", "1a", 0.2969, 0.1926, 0.7592], ["C", "1a", 0.3081, 0.4471, 0.8388], ["C", "1a", 0.3559, 0.4653, 0.4413], ["C", "1a", 0.3827, 0.3438, 0.3408], ["C", "1a", 0.4174, 0.0319, 0.6698], ["C", "1a", 0.4239, 0.2809, 0.7543], ["C", "1a", 0.4655, 0.0054, 0.0767], ["C", "1a", 0.5, 0.5379, 0.3983], ["C", "1a", 0.6778, 0.1939, 0.1583], ["C", "1a", 0.7202, 0.6178, 0.2123], ["C", "1a", 0.7993, 0.5431, 0.8323], ["C", "1a", 0.8605, 0.029, 0.1327], ["C", "1a", 0.8638, 0.5863, 0.6769], ["C", "1a", 0.8915, 0.901, 0.2384], ["C", "1a", 0.9196, 0.738, 0.655], ["C", "1a", 0.9302, 0.1631, 0.4436], ["C", "1a", 0.9447, 0.2325, 0.5607], ["H", "1a", 0.0142, 0.1228, 0.6254], ["H", "1a", 0.0261, 0.6701, 0.8895], ["H", "1a", 0.0874, 0.651, 0.2967], ["H", "1a", 0.1252, 0.0037, 0.2629], ["H", "1a", 0.1869, 0.2647, 0.2183], ["H", "1a", 0.2111, 0.9397, 0.4069], ["H", "1a", 0.2799, 0.8234, 0.8724], ["H", "1a", 0.2529, 0.1435, 0.8667], ["H", "1a", 0.2838, 0.4123, 0.95], ["H", "1a", 0.3424, 0.6018, 0.063], ["H", "1a", 0.347, 0.6989, 0.6014], ["H", "1a", 0.326, 0.9813, 0.6556], ["H", "1a", 0.3485, 0.1228, 0.4581], ["H", "1a", 0.3512, 0.4178, 0.2474], ["H", "1a", 0.3934, 0.5223, 0.8117], ["H", "1a", 0.3852, 0.1233, 0.0228], ["H", "1a", 0.4123, 0.9076, 0.0855], ["H", "1a", 0.4952, 0.3101, 0.6464], ["H", "1a", 0.5096, 0.0575, 0.5683], ["H", "1a", 0.5159, 0.9293, 0.722], ["H", "1a", 0.5422, 0.187, 0.7947], ["H", "1a", 0.6207, 0.9535, 0.0152], ["H", "1a", 0.659, 0.7484, 0.2505], ["H", "1a", 0.702, 0.661, 0.8937], ["H", "1a", 0.7289, 0.4556, 0.8594], ["H", "1a", 0.7647, 0.6207, 0.0995], ["H", "1a", 0.7601, 0.6082, 0.6254], ["H", "1a", 0.7804, 0.9229, 0.34], ["H", "1a", 0.7992, 0.3151, 0.6284], ["H", "1a", 0.8438, 0.5295, 0.2484], ["H", "1a", 0.8207, 0.8401, 0.7317], ["H", "1a", 0.8498, 0.2723, 0.3835], ["H", "1a", 0.8463, 0.0861, 0.486], ["H", "1a", 0.9302, 0.7997, 0.551], ["H", "1a", 0.9724, 0.0983, 0.9173], ["H", "1a", 0.9957, 0.3787, 0.9538], ["H", "1a", 0.9846, 0.4498, 0.4411], ["O", "1a", 0.2055, 0.763, 0.6434], ["O", "1a", 0.4482, 0.0469, 0.2076], ["O", "1a", 0.5548, 0.5758, 0.4774], ["O", "1a", 0.5732, 0.5539, 0.2603], ["O", "1a", 0.5879, 0.2212, 0.296], ["O", "1a", 0.6187, 0.2919, 0.0677], ["N", "1a", 0.102, 0.3126, 0.7438]], "relaxed_in": "r²SCAN+rVV10", "starting_structure": "a measured one from the Crystallography Open Database"}, "values": {"r²SCAN_gap_without_the_coupling_eV": 2.91, "r²SCAN_gap_with_the_coupling_eV": 2.91, "valence_top_at": "near k = (0.5, 0.33, −0.17)", "conduction_bottom_at": "zone-boundary point k = (0.5, 0, 0)", "valence_spin_splitting_meV": 0, "valence_spin_splitting_coefficient_α_eV_Å": "under 0.05", "conduction_spin_splitting_meV": 0, "conduction_spin_splitting_coefficient_α_eV_Å": "under 0.05"}, "ground_state": {"method": "r²SCAN+rVV10", "program": "dft", "energy_above_hull_meV_per_atom": 168, "magnetic_order": "none"}, "notes_on_the_results": {"notes": ["Without the coupling, neither edge is a threefold level that lies clear of the other bands, so no split-off energy is given.", "Spins at the valence edge: the band's two branches lie within 1 meV of each other. Near the zone-boundary point k = (0.5, 0.5, 0) they have no splitting that is linear in k, or one with a coefficient under 0.05 eV Å.", "Spins at the conduction edge: the band's two branches lie within 1 meV of each other. Near the zone-boundary point k = (0.5, 0, 0) they have no splitting that is linear in k, or one with a coefficient under 0.05 eV Å.", "The remaining notes are on the crystal's structure and ground state.", "Its volume ends 5% smaller than in the measured structure from which it began. The calculation leaves out thermal and zero-point expansion."]}, "run_times": {"this_property": ["r²SCAN single point, 2 runs (74 atoms): 10 s (18 k-points) and 53 s (75 k-points) on 16 vCPUs.", "r²SCAN single point with band energies, 3 runs (74 atoms, 18 k-points): from 20 s (bands at 15 k-points) to 93 s (bands at 45 k-points) on 16 vCPUs, summing to 2.8 min.", "r²SCAN+SOC single point with band energies (74 atoms, 18 k-points, with a search for the band edges over many further k-points): 4.2 min on 16 vCPUs (Intel Xeon).", "Together these used 2.2 vCPU-hours."]}}